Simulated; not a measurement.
{"formula": "Pd5Cu2Ga", "space_group": "Pbam", "property": "plasma frequency and Fermi velocity", "method": {"name": "r²SCAN", "program": "The DFT code and BoltzTraP2 26.3.1", "known_error": "In our tests on 28 metals, its plasma frequencies missed the measured ones by 13% in the median and were mostly too high, most of all in the magnets Fe and FeSn, at 1.7 and 2.6 times the measured."}, "notes": ["BoltzTraP2 interpolated the bands from 432 irreducible k-points. The sums over the Fermi surface are at 300 K, without spin–orbit coupling. The plasma frequency is Drude's, unscreened. All electrons are taken to have one mean free path λ, which isn't calculated. Correlations that make electrons heavier are left out."], "structure": {"cell": {"a": 5.309, "b": 10.32, "c": 4.073}, "sites": [["Pd", "2a", 0, 0, 0], ["Pd", "4g", 0.0988, 0.2624, 0], ["Pd", "4h", 0.1796, 0.611, 0.5], ["Cu", "4h", 0.1709, 0.8656, 0.5], ["Ga", "2c", 0, 0.5, 0]], "relaxed_in": "r²SCAN", "starting_structure": "a calculated one from the Alexandria database"}, "values": {"plasma_frequency_eV": 4.27, "rms_fermi_velocity_1e5_m_per_s": 6.23, "resistivity_times_mean_free_path_1e-16_ohm_m2": 17.8, "lowest_plasma_frequency_eV": 3.92, "highest_plasma_frequency_eV": 4.87, "resistivity_times_mean_free_path_along_best_axis_1e-16_ohm_m2": 13.5, "resistivity_times_mean_free_path_along_worst_axis_1e-16_ohm_m2": 21.8}, "ground_state": {"method": "r²SCAN", "program": "dft", "energy_above_hull_meV_per_atom": 5, "magnetic_order": "none"}, "notes_on_the_results": {"notes": ["The plasma frequency is 4.87 eV along a, 3.97 along b and 3.92 along c, with a root mean square of 4.27. On their own k-mesh, these sums have 0.25 states per eV and atom at the Fermi level.", "The resistivity times λ is 13.5 × 10⁻¹⁶ Ω m² along a, 20.6 along c and 21.8 along b, with a harmonic mean of 17.8."]}, "run_times": {"this_property": ["r²SCAN single point with band energies, 5 runs (16 atoms, 210 k-points): from 24 s (bands at 75 k-points) to 84 s (bands at 320 k-points) on 16 vCPUs (Intel Xeon), summing to 4.5 min.", "BoltzTraP2, band interpolation and Boltzmann transport, 3 runs (16 atoms, 8 bands): from 7 s (75 irreducible k-points) to 10 s (432 irreducible k-points) on 4 vCPUs (AMD EPYC), summing to 24 s.", "Together these used 74 vCPU-minutes."]}}